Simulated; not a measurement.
{"formula": "Sr2Pd3PtSb4", "space_group": "P-4m2", "property": "plasma frequency and Fermi velocity", "method": {"name": "r²SCAN", "program": "The DFT code and BoltzTraP2 26.3.1", "known_error": "In our tests on 28 metals, its plasma frequencies missed the measured ones by 13% in the median and were mostly too high, most of all in the magnets Fe and FeSn, at 1.7 and 2.6 times the measured."}, "notes": ["BoltzTraP2 interpolated the bands from 1470 irreducible k-points. The sums over the Fermi surface are at 300 K, without spin–orbit coupling. The plasma frequency is Drude's, unscreened. All electrons are taken to have one mean free path λ, which isn't calculated. Correlations that make electrons heavier are left out."], "structure": {"cell": {"a": 4.679, "c": 10.711}, "sites": [["Sr", "2g", 0, 0.5, 0.2408], ["Pd", "1a", 0, 0, 0], ["Pd", "2g", 0, 0.5, 0.6282], ["Pt", "1b", 0.5, 0.5, 0], ["Sb", "1c", 0.5, 0.5, 0.5], ["Sb", "1d", 0, 0, 0.5], ["Sb", "2g", 0, 0.5, 0.8746]], "relaxed_in": "r²SCAN", "starting_structure": "a calculated one from the Alexandria database"}, "values": {"plasma_frequency_eV": 3.97, "rms_fermi_velocity_1e5_m_per_s": 5.67, "resistivity_times_mean_free_path_1e-16_ohm_m2": 19.5, "lowest_plasma_frequency_eV": 2.24, "highest_plasma_frequency_eV": 4.59, "resistivity_times_mean_free_path_along_best_axis_1e-16_ohm_m2": 15.0, "resistivity_times_mean_free_path_along_worst_axis_1e-16_ohm_m2": 48.6}, "ground_state": {"method": "r²SCAN", "program": "dft", "energy_above_hull_meV_per_atom": 12, "magnetic_order": "none"}, "notes_on_the_results": {"notes": ["The plasma frequency is 4.59 eV in the ab plane and 2.24 along c, with a root mean square of 3.97. On their own k-mesh, these sums have 0.44 states per eV and atom at the Fermi level.", "The resistivity times λ is 15.0 × 10⁻¹⁶ Ω m² in the ab plane and 48.6 along c, with a harmonic mean of 19.5."]}, "run_times": {"this_property": ["r²SCAN single point with band energies (10 atoms, 196 k-points, bands at 40 k-points): 30 s on 4 vCPUs (AMD EPYC).", "r²SCAN single point with band energies, 9 runs (10 atoms, 196 k-points): from 17 s (bands at 98 k-points) to 42 s (bands at 320 k-points) on 16 vCPUs (AMD EPYC), summing to 4.9 min.", "BoltzTraP2, band interpolation and Boltzmann transport, 5 runs (10 atoms, 5 bands): from 4 s (40 irreducible k-points) to 17 s (1,470 irreducible k-points) on 4 vCPUs (AMD EPYC), summing to 38 s.", "Together these used 83 vCPU-minutes."]}}